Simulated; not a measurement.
{"formula": "AlSiPo", "space_group": "R-3m", "property": "relaxed structure and formation energy", "method": {"name": "r²SCAN+rVV10", "program": "our DFT code", "known_error": "On layered crystals in our tests, it missed measured formation enthalpies by 0.08 eV per atom and volumes by 1.9% on average."}, "notes": ["A learned potential took the relaxation's first steps, and DFT finished it. No distortion of lower symmetry was looked for, except any that an order of spins or orbitals brings, so the crystal may be unstable against one.", "The values with spin–orbit coupling rest on a further run, with no atom moved. All the others leave it out. In our tests on six compounds, our DFT code and VASP differed by 0.01 eV per atom on average in the coupling's effect on the formation energy.", "The hull is built from a list of measured and predicted phases of these elements, in the same method. Most of those were relaxed by a learned potential and then loosely by DFT, which in a few left the potential's cell as it was.", "Without spin–orbit coupling, which lowers free atoms of Tl, Pb, Bi and Po, the cohesive energy is too high.", "The density takes Po's mass number as 209.", "Our list of phases has no other structure of this formula, so none was compared.", "Nearly all the compounds of Po from which the hull is built are copies of like elements' compounds, so a missing competing phase is likelier than usual.", "Polonium has no stable isotope, so this crystal is radioactive.", "Its two gaps alone don't show whether spin–orbit coupling has inverted the bands.", "Without spin–orbit coupling, the gap in r²SCAN+rVV10 of a compound of Pb, Bi or Po can be far wider than the real one, as it is in PbTe and Bi₂Te₃.", "With spin–orbit coupling a gap in r²SCAN+rVV10 is usually too narrow, unless the bands are inverted, so it needn't be nearer the real one than the gap without."], "structure": {"cell": {"a": 4.064, "c": 35.884}, "sites": [["Al", "6c", 0, 0, 0.2443], ["Si", "6c", 0, 0, 0.1766], ["Po", "6c", 0, 0, 0.3835]], "relaxed_in": "r²SCAN+rVV10", "before_relaxation": {"source": "a guess, made by putting other elements into another crystal's structure, with its cell estimated from like compounds, by learned potentials and a fit to DFT's volumes", "space_group": "R-3m", "cell": {"a": 4.052, "c": 37.352}, "sites": [["Al", "6c", 0, 0, 0.2407], ["Si", "6c", 0, 0, 0.1764], ["Po", "6c", 0, 0, 0.3894]]}}, "values": {"formation_energy_eV_per_atom": -0.118, "energy_above_hull_meV_per_atom": 34, "cohesive_energy_eV_per_atom": 3.79, "band_gap_eV": 1.0, "gap_is_direct": false, "least_direct_gap_eV": 1.07, "density_g_per_cm3": 5.13, "volume_Å3_per_atom": 28.51, "magnetic_order": "none", "formation_energy_with_spin_orbit_eV_per_atom": -0.046, "band_gap_with_spin_orbit_eV": 0.72, "least_direct_gap_with_spin_orbit_eV": 0.78, "dimensions_of_bonding": 2, "is_polar": false, "nearest_neighbours_Å": {"Al–Si": 2.43, "Al–Po": 2.73}, "neighbours": {"Al": "1 Si at 2.43 Å and 3 Po at 2.73 Å", "Si": "1 Al at 2.43 Å and 3 Si at 2.45 Å", "Po": "3 Al at 2.73 Å"}, "lowest_mixture_of_other_formulas": [{"formula": "Al2Po3", "space_group": "P2_1/c", "share_of_atoms": 0.556, "formation_energy_eV_per_atom": -0.274, "structure_is_by_analogy": true}, {"formula": "Si", "share_of_atoms": 0.333}, {"formula": "Al", "share_of_atoms": 0.111}], "energy_above_that_mixture_meV_per_atom": 34}, "notes_on_the_results": {"notes": ["The strongest bonds, judged by their lengths, form layers, and the shortest contact between those is Po–Po at 4.30 Å.", "The formation energy is relative to fcc Al, diamond Si and simple cubic Po.", "The relaxed crystal is itself among the listed phases, one built by analogy with a form of AlSiTe.", "No moments survive from a start with parallel spins.", "The band gap is indirect, from the zone-boundary point k = (0, 0, 1.5) to a point near k = (0, 0.49, 1.33). The least direct gap lies at the zone-boundary point k = (0, 0, 1.5). Here k is in the reciprocal axes of the conventional cell."]}, "run_times": {"relaxation_and_ground_state": ["The learned potential PET-MAD, first guess at the structure, which DFT may not use (6 atoms): 17 s on 4 vCPUs (Intel Xeon).", "Our DFT code, r²SCAN+rVV10 single point, 2 runs (6 atoms): 14 s (49 k-points) and 38 s (64 k-points, spin-polarised) on 4 vCPUs (Intel Xeon).", "Our DFT code, r²SCAN+rVV10 relaxation (6 atoms, 64 k-points, 15 steps): 3.0 min on 4 vCPUs (Intel Xeon).", "Our DFT code, r²SCAN+rVV10 relaxation (6 atoms, 338 k-points, 10 steps): 46 s on 16 vCPUs (Intel Xeon).", "Our DFT code, r²SCAN+rVV10 single point with band energies, 2 runs (6 atoms, 64 k-points): 12 s (bands at 24 k-points) and 14 s (bands at 49 k-points) on 4 vCPUs (Intel Xeon).", "Our DFT code, r²SCAN+rVV10+SOC single point with band energies (6 atoms, 49 k-points, bands at 8 k-points): 31 s on 4 vCPUs (Intel Xeon).", "Our DFT code, r²SCAN+rVV10+SOC single point with band energies (6 atoms, 49 k-points, with a search for the band edges over many further k-points): 47 s on 16 vCPUs (Intel Xeon).", "Together these used 45 vCPU-minutes."]}}